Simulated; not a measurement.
{"formula": "La5In2Se2", "space_group": "Cmce", "property": "electric field gradients and quadrupole couplings", "method": {"name": "r²SCAN+rVV10", "program": "dft", "known_error": "In our tests on 74 crystals, 83 quadrupole couplings of various elements lay typically 10% from the measured ones, and within 25% four times in five, though small ones can be far off."}, "notes": ["The gradients are for atoms at rest. Vzz is the tensor's principal value of largest size. A coupling is the size of eQVzz/h, for the isotope's tabulated quadrupole moment Q (Stone, IAEA, INDC(NDS)-0833, 2021). A site's number counts its element's sites in the structure's order.", "Spin–orbit coupling is left out, which can move the gradients at and beside In. In our tests it moved some heavy elements' by next to nothing, and Bi's in Bi₂Se₃ by over half."], "caution": "Some of these results are doubtful; see the notes after them.", "values": {"sites": {"La1": {"Vzz_1e21_V_per_m2": 3.04, "asymmetry": 0.87, "isotope": "139La", "quadrupole_coupling_size_MHz": 15.1, "highest_NQR_line_MHz": 2.98}, "La2": {"Vzz_1e21_V_per_m2": 9.68, "asymmetry": 0.01, "isotope": "139La", "quadrupole_coupling_size_MHz": 48.2, "highest_NQR_line_MHz": 10.3}, "In": {"Vzz_1e21_V_per_m2": 6.3, "asymmetry": 0.25, "Vzz_axis": "towards a neighbouring In", "isotope": "115In", "quadrupole_coupling_size_MHz": 118, "highest_NQR_line_MHz": 19.5}, "Se": {"Vzz_1e21_V_per_m2": 3.77, "asymmetry": 0.84}}}, "structure": {"cell": {"a": 15.685, "b": 8.239, "c": 8.369}, "sites": [["La", "4a", 0, 0, 0], ["La", "16g", 0.1491, 0.1732, 0.338], ["In", "8f", 0, 0.1233, 0.6222], ["Se", "8d", 0.1944, 0, 0]], "relaxed_in": "r²SCAN+rVV10", "starting_structure": "a guess, made by putting other elements into a known structure and scaling its cell"}, "ground_state": {"method": "r²SCAN+rVV10", "program": "dft", "energy_above_hull_meV_per_atom": 85, "magnetic_order": "none"}, "notes_on_the_results": {"notes": ["By Löwdin's projections, In's p orbital along the axis of Vzz holds 0.73 electrons, and the two across it 0.86 each on average. These counts move charge from anions to cations, so they compare only between sites with like neighbours, and to about 0.03 electron. In our tests an imbalance of under 0.2 electron followed the gradient poorly.", "At La1, La2 and Se, a coarser mesh of k-points may change the gradient by up to a quarter, or by 0.04 × 10²¹ V/m² where it is small.", "Where the asymmetry is near 1, Vzz's sign and axis say little."]}, "run_times": {"this_property": ["r²SCAN+rVV10 single point with electric field gradients, 2 runs (18 atoms): 23 s (180 k-points) and 46 s (360 k-points) on 16 vCPUs (AMD EPYC).", "r²SCAN+rVV10 single point (18 atoms, 180 k-points): 25 s on 16 vCPUs (AMD EPYC).", "Together these used 25 vCPU-minutes."]}}